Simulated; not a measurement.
{"formula": "CsPbBr3", "space_group": "Pnma", "property": "the elastic constants, and the bulk, shear and Young's moduli", "method": {"name": "small strains, starting from the crystal as relaxed in PBEsol", "program": "our DFT code", "run_in": "PBEsol", "as_run": ["Our DFT code strained the relaxed crystal, in PBEsol."], "in_general": "The cell is strained slightly along each independent direction, its atoms are relaxed, and the elastic constants are read from the stresses, in the ground state's own method and magnetic order. The moduli are Hill's means for a dense polycrystal at 0 K. They say how a perfect crystal gives at first, and nothing of when it yields or breaks. Our DFT code, VASP or ABINIT gives the forces and stresses, and our own scripts fit the constants to them. Outside our DFT code they also relax the atoms, and they correct VASP's stress for its cutoff."}, "notes": ["Our DFT code strained the relaxed crystal, in PBEsol."], "values": {"bulk_modulus_in_GPa": 19, "shear_modulus_in_GPa": 7, "Young's_modulus_in_GPa": 18}, "structure": {"cell": {"a": 8.388, "b": 11.628, "c": 7.991}, "sites": [["Cs", "4c", 0.0671, 0.25, 0.4786], ["Pb", "4a", 0, 0, 0], ["Br", "4c", 0.4874, 0.25, 0.5765], ["Br", "8d", 0.2027, 0.5395, 0.6984]], "relaxed_in": "PBEsol", "starting_structure": "a measured one from the Crystallography Open Database"}, "notes_on_the_results": {"notes": ["Elastic constants in GPa (atoms relaxed under strains of about 1%, x along a and y in the plane of a and b): C₁₁ = 30.2, C₁₂ = 11.8, C₁₃ = 17.8, C₂₂ = 37.5, C₂₃ = 13.8, C₃₃ = 19.8, C₄₄ = 5.2, C₅₅ = 12.6, C₆₆ = 6.5.", "A polycrystal, by Hill's mean: bulk modulus 18.8 GPa, shear modulus 6.8 GPa, Young's modulus 18.2 GPa, Poisson's ratio 0.34."]}, "run_times": {"this_calculation": ["Our DFT code, PBEsol relaxation in a fixed cell for the elastic constants, 7 runs (20 atoms, 24 k-points): from 13 s (4 steps) to 45 s (5 steps) on 16 vCPUs, summing to 2.7 min."]}}